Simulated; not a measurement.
{"formula": "CuHgSBr", "space_group": "Pmma", "property": "orbital make-up of the electronic states", "method": {"name": "r²SCAN+rVV10, with Löwdin's projections of the states", "program": "our DFT code", "known_error": "In our tests on 61 crystals, our DFT code and VASP agreed within 0.05 eV on a centre and 1 point on a share nine times in ten, but another choice of orbitals often changes a share by 10 to 60% of itself, and typically moves a centre by 0.1 eV, or by 0.3 for an early metal's d and 0.7 for a metal's p."}, "notes": ["Our DFT code projects the states on free atoms' orbitals, made orthogonal by Löwdin's method, and our own script averages over energy, so counts and shares are approximate.", "A shell's centre is the mean energy of the middle 80% of its filled states, over all its element's atoms, and its marks are the means around their 10% and 90% points. Its count includes its share of the bonds, so a formally empty shell has one too.", "Energies are from the valence-band top, and states are counted down to −12 eV, or −17 for Hg 5d, S 3p and Br 4p. A shell may have gaps between its marks, so its centre is a mean and needn't be a level. Weight in a distant band can pull a mark far out, and the centre too.", "The shares of the highest filled and the lowest empty state are means over any states that are degenerate with them. Those within 0.3 eV can differ, since a flatter band nearby can outweigh that state.", "These states are calculated without spin–orbit coupling, which would split Br 4p and Hg 5d.", "The remaining notes are on the crystal's structure and ground state.", "A measured crystal that otherwise matches it is reported with a distortion to a lower symmetry, which the calculated one lacks.", "r²SCAN binds monovalent Cu in halides too weakly against divalent Cu and the metal, by 0.3 to 0.5 eV for each Cu atom in our tests against measurement. So it makes the real CuCl, CuBr and CuI unstable, and halides with less Cu too stable.", "r²SCAN+rVV10 puts Cu's and Ag's filled d levels too high, so such a compound's gap is typically 0.6 to 1.1 eV too narrow, and can close."], "caution": "Some of these results are doubtful; see the notes after them.", "values": {"filled_shells": {"Cu 3d": {"electrons_per_atom": 9.8, "centre_eV": -1.48, "lower_mark_eV": -3.5, "upper_mark_eV": -0.6}, "Hg 5d": {"electrons_per_atom": 9.9, "centre_eV": -7.33, "lower_mark_eV": -8.2, "upper_mark_eV": -6.1}, "S 3p": {"electrons_per_atom": 4.8, "centre_eV": -4.35, "lower_mark_eV": null, "upper_mark_eV": -1.3}, "Br 4p": {"electrons_per_atom": 5.7, "centre_eV": -3.15, "lower_mark_eV": -5.2, "upper_mark_eV": -1.1}}, "shares_within_0.3_eV_of_the_valence_band_top_percent": {"Cu 3d": 59, "S 3p": 23, "Br 4p": 14, "Hg 5d": 1, "the rest": 4}, "shares_within_0.3_eV_of_the_conduction_band_bottom_percent": {"S 3p": 25, "Hg 5d": 6, "Cu 3d": 5, "Br 4p": 4, "the rest": 61}, "shares_of_the_highest_filled_state_percent": {"Cu 3d": 56, "S 3p": 28, "Br 4p": 14, "Hg 5d": 1, "the rest": 1}, "shares_of_the_lowest_empty_state_percent": {"S 3p": 23, "Hg 5d": 6, "Cu 3d": 6, "Br 4p": 1, "the rest": 63}}, "structure": {"cell": {"a": 10.061, "b": 4.048, "c": 9.225}, "sites": [["Cu", "4i", 0.075, 0, 0.293], ["Hg", "2b", 0, 0.5, 0], ["Hg", "2f", 0.25, 0.5, 0.7229], ["S", "4j", 0.0116, 0.5, 0.7408], ["Br", "2e", 0.25, 0, 0.0525], ["Br", "2e", 0.25, 0, 0.4748]], "relaxed_in": "r²SCAN+rVV10", "starting_structure": "a calculated one from the Materials Project"}, "ground_state": {"method": "r²SCAN+rVV10", "program": "our DFT code", "energy_above_hull_meV_per_atom": 26, "magnetic_order": "none"}, "notes_on_the_results": {"notes": ["Part of S 3p lies far down, among the s bands, which pull its lower mark down to −7.4 eV, so that isn't given as a value.", "The rest of the states lies in shells that aren't named, such as most elements' outer s, or in no orbital, as between the atoms. At the conduction-band bottom it is so large that the named shells are a poor description. Most metals' empty p shells aren't projected on, so their neighbours' counts and shares take in part of that weight.", "The remaining notes are on the crystal's structure and ground state.", "Another structure of this formula, one from the Materials Project in space group Pbam, lies 9 meV per atom below the crystal."]}, "run_times": {"this_property": ["Our DFT code, r²SCAN+rVV10 single point with density of states (16 atoms, 84 k-points, 504-point k-mesh for the density of states): 42 s on 16 vCPUs (AMD EPYC)."]}}